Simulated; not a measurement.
{"formula": "Sr4MgAu", "space_group": "P2_1/m", "property": "electric field gradients and quadrupole couplings", "method": {"name": "r²SCAN", "program": "dft", "known_error": "These runs use the DFT code's usual PAW data, as the ground state did."}, "notes": ["The gradients are for atoms at rest. Vzz is the tensor's principal value of largest size. A coupling is the size of eQVzz/h, for the isotope's tabulated quadrupole moment Q (Stone, IAEA, INDC(NDS)-0833, 2021). A site's number counts its element's sites in the structure's order.", "Spin–orbit coupling is left out, which can move the gradients at and beside Au. In our tests it moved some heavy elements' by next to nothing, and Bi's in Bi₂Se₃ by over half.", "The gradients are those of the magnetic state, whose order, uneven filling of the orbitals or slight distortion can give a site a gradient or an asymmetry that the structure's symmetry forbids. Where it makes a site's atoms differ, the largest is given. An NQR line leaves out the hyperfine field of that order, which would split it."], "caution": "Some of these results are doubtful; see the notes after them.", "structure": {"cell": {"a": 6.389, "b": 8.218, "c": 9.465, "beta": 101.62}, "sites": [["Sr", "2e", 0.1192, 0.25, 0.0556], ["Sr", "2e", 0.7838, 0.25, 0.6376], ["Sr", "4f", 0.3403, 0.5145, 0.7611], ["Mg", "2e", 0.2212, 0.25, 0.4299], ["Au", "2e", 0.6111, 0.25, 0.9603]], "relaxed_in": "r²SCAN", "starting_structure": "a calculated one from the Alexandria database"}, "values": {"sites": {"Sr1": {"Vzz_1e21_V_per_m2": -3.47, "asymmetry": 0.39, "isotope": "87Sr", "quadrupole_coupling_size_MHz": 25.6, "highest_NQR_line_MHz": 4.21}, "Sr2": {"Vzz_1e21_V_per_m2": -1.27, "asymmetry": 0.87, "isotope": "87Sr", "quadrupole_coupling_size_MHz": 9.34, "highest_NQR_line_MHz": 1.46}, "Sr3": {"Vzz_1e21_V_per_m2": 3.38, "asymmetry": 0.21, "isotope": "87Sr", "quadrupole_coupling_size_MHz": 24.9, "highest_NQR_line_MHz": 4.14}, "Mg": {"Vzz_1e21_V_per_m2": -0.74, "asymmetry": 0.51, "isotope": "25Mg", "quadrupole_coupling_size_MHz": 3.56, "highest_NQR_line_MHz": 1.02}, "Au": {"Vzz_1e21_V_per_m2": 6.54, "asymmetry": 0.91, "Vzz_axis": "at 44° to its shortest bond (to Sr)", "isotope": "197Au", "quadrupole_coupling_size_MHz": 86.5, "highest_NQR_line_MHz": 48.9}}}, "ground_state": {"method": "r²SCAN", "program": "dft", "energy_above_hull_meV_per_atom": null, "magnetic_order": "ferromagnetic", "kind_of_order_is_decided_in_this_method": false}, "notes_on_the_results": {"notes": ["The gradient at Au is less sure than the known error says. Those of linear gold(I) were 11 to 38% too small, and those of square-planar gold(III) up to 1.9 mm/s off, most of all where the measured one is near zero.", "At Sr1, Sr2, Sr3 and Mg, a coarser mesh of k-points may change the gradient by up to a quarter, or by 0.04 × 10²¹ V/m² where it is small.", "Where the asymmetry is near 1, Vzz's sign and axis say little.", "The remaining notes are on the crystal's structure and ground state.", "The magnetic order is undecided, since no order with opposed spins was tried. DFT often gives a metal weak moments that the real one lacks, so this one's may not be real.", "We don't give the energy above the hull, which is in doubt."]}, "run_times": {"this_property": ["r²SCAN single point with electric field gradients (12 atoms, 400 k-points, spin-polarised): 4.0 min on 16 vCPUs (Intel Xeon).", "r²SCAN single point with electric field gradients on a coarser k-mesh as a check (12 atoms, 180 k-points, spin-polarised): 2.2 min on 16 vCPUs (Intel Xeon).", "Together these used 99 vCPU-minutes."]}}